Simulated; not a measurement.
{"formula": "Cs3Pb2PaO6", "space_group": "P-3m1", "property": "effective masses", "method": {"name": "r²SCAN without spin–orbit coupling or phonons, as the bare bands' conductivity masses, averaged over each edge's carriers at 300 K", "program": "The DFT code and BoltzTraP2 26.3.1", "known_error": "We have no test on f bands, whose masses depend strongly on the functional."}, "notes": ["A carrier's mass is the harmonic mean over directions.", "The distance to the next band is the least at one k-point, among the states within 0.1 eV of the edge.", "In reality an actinide's 5f bands are much changed by spin–orbit coupling and by correlation, which are left out, so the figures for any edge that is made of them are only a rough guide.", "The remaining notes are on the crystal's structure and ground state.", "Few compounds of Pa have been made, so a missing competing phase is likelier than usual.", "Where empty 5f levels set the gap, that in r²SCAN can be far narrower than a hybrid functional's, and we haven't tested it against measurement.", "With spin–orbit coupling a gap in r²SCAN is usually too narrow, so it needn't be nearer the real one than the gap without."], "caution": "Some of these results are doubtful; see the notes after them.", "values": {"electron_mass_mₑ": 2.0, "electron_masses_by_direction_mₑ": {"in the ab plane": 2.4, "along c": 1.6}, "electron_density_of_states_mass_mₑ": 5.0, "effective_density_of_conduction_states_at_300_K_per_cm3": 2.8e+20, "conduction_bottom_at": "L", "distance_to_the_next_conduction_band_eV": 0.33, "hole_mass_mₑ": 2.0, "hole_masses_by_direction_mₑ": {"in the ab plane": 2.1, "along c": 1.7}, "hole_density_of_states_mass_mₑ": 6.2, "effective_density_of_valence_states_at_300_K_per_cm3": 3.9e+20, "valence_top_at": "L", "distance_to_the_next_valence_band_eV": 0.19}, "structure": {"cell": {"a": 6.372, "c": 7.892}, "sites": [["Cs", "1a", 0, 0, 0], ["Cs", "2d", "1/3", "2/3", 0.3365], ["Pb", "2d", "1/3", "2/3", 0.7992], ["Pa", "1b", 0, 0, 0.5], ["O", "6i", 0.1622, 0.8378, 0.6598]], "relaxed_in": "r²SCAN", "starting_structure": "a calculated one from the Alexandria database"}, "ground_state": {"method": "r²SCAN", "program": "dft", "energy_above_hull_meV_per_atom": 0, "magnetic_order": "none"}, "notes_on_the_results": {"notes": ["HSE06 puts the conduction bottom at H, so the electrons' masses may differ from these."]}, "run_times": {"this_property": ["r²SCAN single point with band energies, 3 runs (12 atoms, 36 k-points): from 7 s (bands at 1 k-point) to 10 s (bands at 13 k-points) on 4 vCPUs, summing to 25 s.", "r²SCAN single point with band energies, 4 runs (12 atoms, 36 k-points): from 9 s (bands at 263 k-points) to 36 s (bands at 182 k-points) on 16 vCPUs, summing to 75 s.", "BoltzTraP2, band interpolation and Boltzmann transport (12 atoms, 6 bands, 465 irreducible k-points): 27 s on 4 vCPUs (AMD EPYC).", "Together these used 23 vCPU-minutes."]}}